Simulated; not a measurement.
{"formula": "Ca2YPd2", "space_group": "P4/mbm", "property": "orbital make-up of the electronic states", "method": {"name": "r²SCAN, with Löwdin's projections of the states", "program": "our DFT code", "known_error": "In our tests on 61 crystals, our DFT code and VASP agreed within 0.05 eV on a centre and 1 point on a share nine times in ten, but another choice of orbitals often changes a share by 10 to 60% of itself, and typically moves a centre by 0.1 eV, or by 0.3 for an early metal's d and 0.7 for a metal's p."}, "notes": ["Our DFT code projects the states on free atoms' orbitals, made orthogonal by Löwdin's method, and our own script averages over energy, so counts and shares are approximate.", "A shell's centre is the mean energy of the middle 80% of its filled states, over all its element's atoms, and its marks are the means around their 10% and 90% points. Its count includes its share of the bonds, so a formally empty shell has one too.", "Energies are from the Fermi level, and states are counted down to −12 eV, or −17 for Y 4d. A shell may have gaps between its marks, so its centre is a mean and needn't be a level. Weight in a distant band can pull a mark far out, and the centre too.", "Densities of states are of both spins, and are converged to about 5%, except beside narrow peaks and in dips. Those at the Fermi level are averaged over about 0.1 eV, so beside a steep edge they take in its tail.", "The rest of the states lies in shells that aren't named, such as most elements' outer s, or in no orbital, as between the atoms. Most metals' empty p shells aren't projected on, so their neighbours' counts and shares take in part of that weight.", "The empty d shell of Ca is projected on for the shares, and not for the counts.", "The d shells of Ca and Y are wide enough to take in part of the neighbours' states, so their weight in the filled states and at the Fermi level can be too high."], "structure": {"cell": {"a": 7.491, "c": 4.426}, "sites": [["Ca", "4g", 0.1642, 0.6642, 0], ["Y", "2b", 0, 0, 0.5], ["Pd", "4h", 0.3685, 0.8685, 0.5]], "relaxed_in": "r²SCAN", "starting_structure": "a calculated one from the Open Quantum Materials Database"}, "values": {"filled_shells": {"Y 4d": {"electrons_per_atom": 2.1, "centre_eV": -1.65, "lower_mark_eV": -3.5, "upper_mark_eV": -0.2}, "Pd 4d": {"electrons_per_atom": 9.5, "centre_eV": -3.06, "lower_mark_eV": -3.7, "upper_mark_eV": -2.3}}, "states_at_the_fermi_level_per_eV_per_atom": 0.64, "mean_states_per_eV_per_atom_in_ranges_from_the_fermi_level": {"−1.5 to 0 eV": 0.5, "−0.3 to 0 eV": 0.58, "0 to 0.3 eV": 0.45, "0 to 1.5 eV": 0.8}, "shares_at_the_fermi_level_percent": {"Y 4d": 35, "Ca 3d": 24, "Pd 4d": 8, "the rest": 33}, "states_at_the_fermi_level_per_eV_per_atom_of_its_element": {"Ca 3d": 0.38, "Y 4d": 1.13, "Pd 4d": 0.13}}, "ground_state": {"method": "r²SCAN", "program": "our DFT code", "energy_above_hull_meV_per_atom": 83, "magnetic_order": "none"}, "notes_on_the_results": {"notes": ["Within 1.5 eV of the Fermi level the density of states, per eV and atom and averaged over about 0.1 eV, is highest (1.17) at +1.45 eV. Within 1.5 eV of the Fermi level it is lowest (0.23) at −0.35 eV."]}, "run_times": {"this_property": ["Our DFT code, r²SCAN single point with density of states, 2 runs (10 atoms, 200 k-points, 1,215-point k-mesh for the density of states): 17 to 18 s each on 16 vCPUs (AMD EPYC).", "Of these, the runs added for the analysis of the shells (methods run: r²SCAN) used 4.8 vCPU-minutes.", "Of these, the runs added for the analysis of the Fermi level (methods run: r²SCAN) used 4.5 vCPU-minutes.", "A calculation may also rest on runs that weren't added for it."]}}